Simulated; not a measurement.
{"formula": "NaCuPS4", "space_group": "I4/mcm", "property": "magnetic ground state among collinear orders", "method": {"name": "r²SCAN", "program": "dft", "known_error": "On insulators without a U in our tests, it told rightly whether a magnet has a net moment or is an antiferromagnet in 124 of 135, missed measured ordered moments by 0.4 μB on average, and gave an order to 9 of 22 that really have none. Its competing phases and elements may have used any of our builds. Put on one zero, their energies agreed within 0.13 meV per atom in nine of ten, but about one magnetic run in fifty ended in another state."}, "notes": ["The moments are spins alone, and a site's is that within a sphere whose radius is about 0.4 of its atom's shortest bond."], "caution": "Some of these results are doubtful; see the notes after them.", "structure": {"cell": {"a": 7.357, "c": 12.062}, "sites": [["Na", "4a", 0, 0, 0.25], ["Cu", "4d", 0, 0.5, 0], ["P", "4b", 0, 0.5, 0.25], ["S", "16l", 0.1507, 0.6507, 0.1404]], "relaxed_in": "r²SCAN", "starting_structure": "a calculated one, made by putting other elements into a structure from the Materials Project or the Crystallography Open Database and relaxing it with the learned potential PET-OMat"}, "values": {"magnetic_order": "antiferromagnetic", "kind_of_order_is_decided_in_this_method": true, "net_moment_μB_per_formula_unit": 0.0, "site_moments_μB": {"Cu": [0.35, -0.35], "S": [0.06, -0.06]}, "list_of_orders": [{"order": "the ground state's order (spins opposed in all of the Cu–Cu pairs at 5.20 Å and none at 6.03 Å)", "energy_meV_per_magnetic_atom": -57}, {"order": "spins opposed in none of the Cu–Cu pairs at 5.20 Å and all at 6.03 Å", "energy_meV_per_magnetic_atom": -57}, {"order": "spins opposed in half of the Cu–Cu pairs at 5.20 Å and none at 6.03 Å", "energy_meV_per_magnetic_atom": -31}, {"order": "spins opposed in half of the Cu–Cu pairs at 5.20 Å and half at 6.03 Å", "energy_meV_per_magnetic_atom": -28}, {"order": "parallel spins", "energy_meV_per_magnetic_atom": 0}]}, "ground_state": {"method": "r²SCAN", "program": "dft", "energy_above_hull_meV_per_atom": 9}, "notes_on_the_results": {"notes": ["By their coarse meshes of k-points, the list's energies can be several meV off.", "Spins are opposed in all of the Cu–Cu pairs at 5.20 Å and in none at 6.03 Å. The spins form alternating (100) layers, 3.7 Å apart.", "This is the lowest state found from eight collinear starts. The list's distances and energies, per Cu, are from rougher runs with fewer k-points, on the structure relaxed from parallel spins. With the full k-points, and relaxed only where that promised a gain, this state lies 60 meV per Cu below parallel spins. Relaxing this order promised next to no gain, so its structure is the one to which the parallel start relaxed. The list leaves out further states, from +0.8 up. In the list, the states at −31 and 0 are metals.", "Without a U, the gap in r²SCAN of a compound with moments on an open d shell can be several times too narrow."]}}